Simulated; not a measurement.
{"formula": "InGeS3", "space_group": "C2/m", "property": "band gap under pressure", "method": {"name": "r²SCAN+rVV10, from cells of slightly less and more volume with the shape and atoms relaxed, at 0 K", "program": "dft", "known_error": "In our tests of r²SCAN on nine mostly stiff crystals without moments, the gap's dE/d ln V was on average 1.0 eV from the measured one and its dE/dP 7 meV per GPa, though a soft crystal's error per GPa can be many times that."}, "notes": ["Its molecules, chains or layers are only weakly bound to one another, so the modulus, and any slope per GPa, is rough."], "caution": "Some of these results are doubtful; see the notes after them.", "structure": {"cell": {"a": 12.357, "b": 3.628, "c": 10.1, "beta": 90.83}, "sites": [["In", "4i", 0.0955, 0, 0.4294], ["Ge", "4i", 0.3999, 0, 0.201], ["S", "4i", 0.1456, 0, 0.9227], ["S", "4i", 0.3097, 0, 0.3903], ["S", "4i", 0.4227, 0, 0.7581]], "relaxed_in": "r²SCAN+rVV10", "starting_structure": "a calculated one from the Alexandria database"}, "values": {"gap_slope_with_pressure_meV_per_GPa": 10.7, "gap_slope_with_log_volume_eV": -0.31, "least_direct_gap_slope_with_log_volume_eV": 0.24, "hydrostatic_bulk_modulus_GPa": 29.0}, "ground_state": {"method": "r²SCAN+rVV10", "program": "dft", "energy_above_hull_meV_per_atom": 87, "band_gap_eV": 0.92, "magnetic_order": "none"}, "notes_on_the_results": {"notes": ["With 2% less and more volume (steps of 0.02 in ln V), and the shape and atoms relaxed, the pressure changes by +0.66 and −0.50 GPa, which is a bulk modulus of 29.0 GPa. Each 1% of volume changes a by 0.23%, b by 0.10% and c by 0.67%, and the angles too.", "The r²SCAN+rVV10 gap changes by +4 meV when squeezed and by −8 meV when stretched, so dE/d ln V is −0.31 eV and dE/dP is 10.7 meV per GPa. The two sides differ, so that slope is rough.", "The least direct gap changes by −7 meV when squeezed and by +2 meV when stretched, so its dE/d ln V is 0.24 eV and its dE/dP is −8.2 meV per GPa. The two sides differ, so that slope is rough.", "A slope of under 1 eV in the volume is within the method's error, so even its sign is unsure.", "The remaining notes are on the crystal's structure and ground state.", "The crystal lies 87 meV per atom above another structure of this formula, one from our own calculations in space group R-3.", "At its size, the gap in r²SCAN+rVV10 is typically 20 to 40% too narrow, by our tests, and can be under half the real one."]}, "run_times": {"this_property": ["r²SCAN+rVV10 relaxation in a fixed cell, 9 runs (10 atoms, 160 k-points): from 7 s (1 step) to 32 s (7 steps) on 16 vCPUs (AMD EPYC), summing to 3.0 min.", "r²SCAN+rVV10 single point with band energies, 3 runs (10 atoms): from 13 s to 14 s (both of those: 60 k-points, bands at 38 k-points) on 4 vCPUs (AMD EPYC), summing to 40 s.", "Together these used 50 vCPU-minutes."]}}